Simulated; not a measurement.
{"formula": "Ni2RhZn4", "space_group": "I4/mmm", "property": "relaxed structure and formation energy", "method": {"name": "r²SCAN", "program": "dft", "known_error": "On alloys and other crystals with few anions or none in our tests, it missed measured formation enthalpies by 0.05 eV per atom and volumes by 1.5% on average. Its competing phases and elements may have used any of our builds. Put on one zero, their energies agreed within 0.13 meV per atom in nine of ten, but about one magnetic run in fifty ended in another state."}, "notes": ["A learned potential took the relaxation's first steps, and DFT finished it. No distortion of lower symmetry was looked for, except any that an order of spins or orbitals brings, so the crystal may be unstable against one.", "The hull is built from a list of measured and predicted phases of these elements, in the same method. Most of those were relaxed by a learned potential and then loosely by DFT, which in a few left the potential's cell as it was.", "In our tests the cohesive energies of 22 transition metals missed by 0.4 eV per atom on average, and a compound carries its elements' errors in proportion.", "The states at the Fermi level are averaged over about 0.1 eV.", "The formation energy is relative to ferromagnetic fcc Ni, fcc Rh and hcp Zn.", "Our list of phases has no other structure of this formula, so none was compared."], "structure": {"cell": {"a": 5.706, "c": 5.845}, "sites": [["Ni", "4c", 0, 0.5, 0], ["Rh", "2a", 0, 0, 0], ["Zn", "8f", 0.25, 0.25, 0.25]], "relaxed_in": "r²SCAN", "before_relaxation": {"source": "a calculated one from the Alexandria database", "space_group": "I4/mmm", "cell": {"a": 5.77, "c": 5.989}, "sites": [["Ni", "4c", 0, 0.5, 0], ["Rh", "2a", 0, 0, 0], ["Zn", "8f", 0.25, 0.25, 0.25]]}}, "values": {"formation_energy_eV_per_atom": -0.272, "energy_above_hull_meV_per_atom": 57, "cohesive_energy_eV_per_atom": 3.22, "band_gap_eV": 0.0, "states_at_fermi_level_per_eV_per_atom": 0.37, "unenhanced_sommerfeld_coefficient_mJ_per_K2_per_mol_of_atoms": 0.88, "density_g_per_cm3": 8.41, "volume_Å3_per_atom": 13.59, "magnetic_order": "none", "dimensions_of_bonding": 3, "is_polar": false, "nearest_neighbours_Å": {"Ni–Zn": 2.49, "Rh–Zn": 2.49}, "neighbours": {"Ni": "8 Zn at 2.49 Å and 2 Rh at 2.85 Å", "Rh": "8 Zn at 2.49 Å and 4 Ni at 2.85 Å [distorted cuboctahedron]", "Zn": "4 Ni at 2.49 Å, 2 Rh at 2.49 Å and 6 Zn (4 at 2.85 and 2 at 2.92 Å)"}, "shortest_distances_of_other_pairs_Å": {"Ni–Ni": 2.92}, "lowest_mixture_of_other_formulas": [{"formula": "NiZn", "space_group": "P4/mmm", "share_of_atoms": 0.381, "formation_energy_eV_per_atom": -0.254, "structure_is_from": "the Materials Project"}, {"formula": "Rh2Zn5", "space_group": "Pbam", "share_of_atoms": 0.333, "formation_energy_eV_per_atom": -0.411, "structure_is_by_analogy": true}, {"formula": "Ni2RhZn3", "space_group": "Cmmm", "share_of_atoms": 0.286, "formation_energy_eV_per_atom": -0.332, "structure_is_from": "Alexandria"}], "energy_above_that_mixture_meV_per_atom": 57}, "notes_on_the_results": {"notes": ["No lower state came from starting with parallel or opposed spins."]}, "run_times": {"relaxation_and_ground_state": ["The learned potential PET-OMat, first guess at the structure, which DFT may not use (7 atoms): 12 s on 4 vCPUs (AMD EPYC).", "r²SCAN single point, 12 runs: from 8 s (7 atoms, 7×7×7 k-mesh, light settings) to 40 s (14 atoms, 180 k-points, spin-polarised, light settings) on 4 vCPUs (AMD EPYC), summing to 3.8 min.", "r²SCAN relaxation (7 atoms, 8×8×8 k-mesh, 5 steps): 19 s on 4 vCPUs (AMD EPYC).", "r²SCAN relaxation (7 atoms, 864 k-points, 5 steps): 7 s on 16 vCPUs (AMD EPYC).", "r²SCAN single point with band energies (7 atoms, 8×8×8 k-mesh, bands at 215 k-points): 22 s on 4 vCPUs (AMD EPYC).", "Together these used 20 vCPU-minutes."]}}